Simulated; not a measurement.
{"formula": "Rb2NaMnF6", "space_group": "I4/mmm", "property": "orbital make-up of the electronic states", "method": {"name": "r²SCAN+U (U = 1.7 eV on Mn), with Löwdin's projections of the states", "program": "our DFT code", "known_error": "In our tests on eleven compounds of Cr to Ni, VASP's U, which acts on other orbitals than our DFT code's, gave the d states 1 to 9 points more of the valence edge, in one made the lowest empty state another band's, and moved the d states' centre up by up to 0.4 eV and the anion's p down by up to 0.6 in the five where those were compared, while another choice of orbitals often changes a share by 10 to 60% of itself."}, "notes": ["Our DFT code projects the states on free atoms' orbitals, made orthogonal by Löwdin's method, and our own script averages over energy, so counts and shares are approximate.", "A shell's centre is the mean energy of the middle 80% of its filled states, over all its element's atoms, and its marks are the means around their 10% and 90% points. Its count includes its share of the bonds, so a formally empty shell has one too.", "What a shell has below the lowest energy that is counted, as in the 2s bands of N, O and F, is left out, so its count can be short.", "Energies are from the valence-band top, and states are counted down to −12 eV, or −17 for Rb 4p. A shell may have gaps between its marks, so its centre is a mean and needn't be a level. Weight in a distant band can pull a mark far out, and the centre too.", "The U lowers the filled states of the shell that it acts on and raises the empty ones, so these figures depend on its size.", "The shares of the highest filled and the lowest empty state are means over any states that are degenerate with them. Those within 0.3 eV can differ, since a flatter band nearby can outweigh that state.", "The rest of the states lies in shells that aren't named, such as most elements' outer s, or in no orbital, as between the atoms. Most metals' empty p shells aren't projected on, so their neighbours' counts and shares take in part of that weight.", "These states are calculated without spin–orbit coupling, which would split Rb 4p.", "The remaining notes are on the crystal's structure and ground state.", "In our tests on five chlorides and bromides, the gap in r²SCAN with a U was up to 1.5 eV too narrow. We have tested no fluoride, whose gap may be several eV too narrow.", "r²SCAN+U can choose the wrong magnetic order, or give one to a crystal that really has none."], "caution": "The crystal's structure or ground state is in some doubt; see the notes after the results.", "values": {"filled_shells": {"Rb 4p": {"electrons_per_atom": 6.0, "centre_eV": -8.92, "lower_mark_eV": -9.1, "upper_mark_eV": -8.6}, "Mn 3d": {"electrons_per_atom": 4.8, "centre_eV": -3.84, "lower_mark_eV": -5.9, "upper_mark_eV": -0.9}, "F 2p": {"electrons_per_atom": 5.7, "centre_eV": -3.51, "lower_mark_eV": -5.3, "upper_mark_eV": -2.3}}, "shares_within_0.3_eV_of_the_valence_band_top_percent": {"Mn 3d": 50, "F 2p": 47, "the rest": 3}, "shares_within_0.3_eV_of_the_conduction_band_bottom_percent": {"Mn 3d": 65, "F 2p": 31, "the rest": 4}, "shares_of_the_highest_filled_state_percent": {"F 2p": 49, "Mn 3d": 49, "the rest": 2}, "shares_of_the_lowest_empty_state_percent": {"Mn 3d": 66, "F 2p": 28, "the rest": 6}, "other_spins_edge_below_the_valence_band_top_eV": 2.1, "other_spins_edge_above_the_conduction_band_bottom_eV": 2.11, "top_and_bottom_have_opposite_spins": false}, "structure": {"cell": {"a": 5.879, "c": 8.704}, "sites": [["Rb", "4d", 0, 0.5, 0.25], ["Na", "2a", 0, 0, 0], ["Mn", "2b", 0, 0, 0.5], ["F", "4e", 0, 0, 0.2587], ["F", "8h", 0.2747, 0.2747, 0]], "relaxed_in": "r²SCAN+U (U = 1.7 eV on Mn)", "starting_structure": "a measured one from the Crystallography Open Database"}, "ground_state": {"method": "r²SCAN+U", "program": "our DFT code", "energy_above_hull_meV_per_atom": 0, "magnetic_order": "ferromagnetic", "kind_of_order_is_decided_in_this_method": false}, "notes_on_the_results": {"notes": ["The highest energy at which Rb 4p holds most of the states is −8.69 eV, and the next band begins 2.55 eV above that.", "The remaining notes are on the crystal's structure and ground state.", "The magnetic order is undecided, since the lowest states are too close to rank with confidence.", "The gap depends on the order: in r²SCAN+U and on the same k-points, another state, with opposed spins and no net moment, has a gap that is 0.16 eV wider.", "The electrons with a U may settle in several states, and this is the lowest that a search found in this cell."]}, "run_times": {"this_property": ["Our DFT code, r²SCAN+U single point with density of states (10 atoms, 6×6×6 k-mesh, 13×13×13 k-mesh for the density of states, spin-polarised): 25 s on 16 vCPUs (AMD EPYC)."]}}